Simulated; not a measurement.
{"formula": "Y4RuAg", "space_group": "F-43m", "property": "electric field gradients and quadrupole couplings", "method": {"name": "r²SCAN", "program": "dft", "known_error": "In our tests on 74 crystals, 83 quadrupole couplings of various elements lay typically 10% from the measured ones, and within 25% four times in five, though small ones can be far off."}, "notes": ["The gradients are for atoms at rest. Vzz is the tensor's principal value of largest size. A coupling is the size of eQVzz/h, for the isotope's tabulated quadrupole moment Q (Stone, IAEA, INDC(NDS)-0833, 2021). A site's number counts its element's sites in the structure's order."], "caution": "Some of these results are doubtful; see the notes after them.", "structure": {"cell": {"a": 13.502}, "sites": [["Y", "16e", 0.0989, 0.0989, 0.0989], ["Y", "24f", 0.3111, 0, 0], ["Y", "24g", 0.5611, 0.25, 0.25], ["Ru", "16e", 0.8899, 0.8899, 0.8899], ["Ag", "16e", 0.3305, 0.3305, 0.3305]], "relaxed_in": "r²SCAN", "starting_structure": "a calculated one from the Alexandria database"}, "values": {"sites": {"Y1": {"Vzz_1e21_V_per_m2": -1.98, "asymmetry": 0.0}, "Y2": {"Vzz_1e21_V_per_m2": -0.54, "asymmetry": 0.8}, "Y3": {"Vzz_1e21_V_per_m2": -4.89, "asymmetry": 0.52}, "Ru": {"Vzz_1e21_V_per_m2": 5.38, "asymmetry": 0.0, "Vzz_axis": "along ⟨111⟩", "isotope": "101Ru", "quadrupole_coupling_size_MHz": 59.8, "highest_NQR_line_MHz": 17.9}, "Ag": {"Vzz_1e21_V_per_m2": -2.65, "asymmetry": 0.0}}}, "ground_state": {"method": "r²SCAN", "program": "dft", "energy_above_hull_meV_per_atom": 30, "magnetic_order": "none"}, "notes_on_the_results": {"notes": ["Among the atoms of Ru, Vzz lies along 4 different directions.", "By Löwdin's projections, Ru's d orbitals hold 7.66 electrons, and dxy + dx²−y² − (dxz + dyz)/2 − dz² is −0.04, with z along the axis of Vzz. These counts move charge from anions to cations, so they compare only between sites with like neighbours, and to about 0.03 electron. A positive imbalance makes Vzz more positive, but uneven p orbitals, which aren't counted, often outweigh it.", "At Y1, Y2, Y3 and Ag, a coarser mesh of k-points may change the gradient by up to a quarter, or by 0.04 × 10²¹ V/m² where it is small."]}, "run_times": {"this_property": ["r²SCAN single point with electric field gradients, 2 runs (24 atoms): 24 s (6×6×6 k-mesh) and 35 s (7×7×7 k-mesh) on 16 vCPUs (Intel Xeon).", "r²SCAN single point (24 atoms, 6×6×6 k-mesh): 36 s on 16 vCPUs (Intel Xeon).", "Together these used 25 vCPU-minutes."]}}